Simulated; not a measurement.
{"formula": "Sr4Te3I2", "space_group": "C2/m", "property": "relaxed structure and formation energy", "method": {"name": "r²SCAN+rVV10", "program": "our DFT code"}, "notes": ["A learned potential took the relaxation's first steps, and DFT finished it. No distortion of lower symmetry was looked for, except any that an order of spins or orbitals brings, so the crystal may be unstable against one.", "The values with spin–orbit coupling rest on a further run, with no atom moved. All the others leave it out. In our tests on six compounds, our DFT code and VASP differed by 0.01 eV per atom on average in the coupling's effect on the formation energy.", "The hull is built from a list of measured and predicted phases of these elements, in the same method. Most of those were relaxed by a learned potential and then loosely by DFT, which in a few left the potential's cell as it was.", "A label such as Sr1 counts that element's sites, in the structure's order.", "The formation energy is relative to fcc Sr (ferromagnetic in r²SCAN+rVV10, unlike the real metal; the moments lower that metal by about 8 meV per Sr atom), trigonal Te and solid I₂.", "Our list of phases has no other structure of this formula, so none was compared.", "The gap in r²SCAN+rVV10 is typically 20 to 30% too narrow, by our tests.", "With spin–orbit coupling a gap in r²SCAN+rVV10 is usually too narrow, so it needn't be nearer the real one than the gap without."], "values": {"formation_energy_eV_per_atom": -1.958, "energy_above_hull_meV_per_atom": 50, "cohesive_energy_eV_per_atom": 3.98, "band_gap_eV": 2.55, "gap_is_direct": false, "least_direct_gap_eV": 2.73, "density_g_per_cm3": 4.42, "volume_Å3_per_atom": 41.17, "magnetic_order": "none", "formation_energy_with_spin_orbit_eV_per_atom": -1.946, "band_gap_with_spin_orbit_eV": 2.31, "least_direct_gap_with_spin_orbit_eV": 2.59, "dimensions_of_bonding": 3, "is_polar": false, "nearest_neighbours_Å": {"Sr–Te": 3.23, "Sr–I": 3.34}, "neighbours": {"Sr1": "3 Te (2 at 3.23 and 1 at 3.32 Å) and 3 I (1 at 3.34 and 2 at 3.36 Å) [SrTe₃I₃ octahedron, angles 84 to 94°]", "Sr2": "5 Te (2 at 3.29, 1 at 3.31 and 2 at 3.36 Å) and 1 I at 3.39 Å [SrTe₅I octahedron]", "Te1": "6 Sr (2 at 3.32 and 4 at 3.36 Å)", "Te2": "5 Sr (2 at 3.23, 2 at 3.29 and 1 at 3.31 Å)", "I": "4 Sr (1 at 3.34, 2 at 3.36 and 1 at 3.39 Å)"}, "lowest_mixture_of_other_formulas": [{"formula": "SrTe", "space_group": "Fm-3m", "share_of_atoms": 0.667, "formation_energy_eV_per_atom": -2.04, "structure_is_from": "the Materials Project"}, {"formula": "SrI2", "space_group": "Pnma", "share_of_atoms": 0.333, "formation_energy_eV_per_atom": -1.944, "structure_is_from": "the Materials Project"}], "energy_above_that_mixture_meV_per_atom": 50}, "structure": {"cell": {"a": 15.635, "b": 4.7, "c": 11.654, "beta": 120.08}, "sites": [["Sr", "4i", 0.2081, 0, 0.2905], ["Sr", "4i", 0.3961, 0, 0.0969], ["Te", "2a", 0, 0, 0], ["Te", "4i", 0.1958, 0, 0.7993], ["I", "4i", 0.3919, 0, 0.6059]], "relaxed_in": "r²SCAN+rVV10", "before_relaxation": {"source": "a calculated one from the Alexandria database", "space_group": "C2/m", "cell": {"a": 15.878, "b": 4.738, "c": 11.954, "beta": 120.84}, "sites": [["Sr", "4i", 0.2121, 0, 0.2881], ["Sr", "4i", 0.3967, 0, 0.096], ["Te", "2a", 0, 0, 0], ["Te", "4i", 0.1953, 0, 0.803], ["I", "4i", 0.3868, 0, 0.6112]]}}, "notes_on_the_results": {"notes": ["Through its 3 Te and 3 I, Sr1 shares edges with 9 Sr, and corners with 4 Sr (Sr–Te/I–Sr 170 to 180°). Through its 5 Te and 1 I, Sr2 shares edges with 10 Sr, and corners with 5 Sr (Sr–Te/I–Sr 170 to 180°).", "No moments survive from a start with parallel spins.", "The band gap is indirect, from Γ to the zone-boundary point k = (1, 0, 0). The least direct gap lies at the zone-boundary point k = (1, 0, 0). Here k is in the reciprocal axes of the conventional cell."], "on_the_method": {"known_error": "On compounds with a large volume per atom in our tests, it missed measured formation enthalpies by 0.06 eV per atom and volumes by 1.7% on average. Its competing phases and elements may have used any of our builds. Put on one zero, their energies agreed within 0.13 meV per atom in nine of ten, but about one magnetic run in fifty ended in another state."}}, "run_times": {"relaxation_and_ground_state": ["The learned potential PET-MAD, first guess at the structure, which DFT may not use (9 atoms): 12 s on 4 vCPUs (Intel Xeon).", "Our DFT code, r²SCAN+rVV10 single point, 2 runs (9 atoms): 11 s (24 k-points) and 19 s (30 k-points, spin-polarised) on 4 vCPUs (Intel Xeon).", "Our DFT code, r²SCAN+rVV10 relaxation, 2 runs (9 atoms): 14 s (108 k-points, 2 steps) and 19 s (30 k-points, 6 steps) on 16 vCPUs (Intel Xeon).", "Our DFT code, r²SCAN+rVV10 single point with band energies (9 atoms, 30 k-points, bands at 64 k-points): 15 s on 16 vCPUs (Intel Xeon).", "Our DFT code, r²SCAN+rVV10 single point with band energies (9 atoms, 30 k-points, bands at 10 k-points): 14 s on 4 vCPUs (Intel Xeon).", "Our DFT code, r²SCAN+rVV10+SOC single point with band energies, 2 runs (9 atoms, 24 k-points): 7 s (with a search for the band edges over many further k-points) and 15 s (bands at 10 k-points) on 16 vCPUs.", "Together these used 22 vCPU-minutes."]}}